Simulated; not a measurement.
{"formula": "TaMnSi", "space_group": "P-62m", "property": "orbital make-up of the electronic states", "method": {"name": "r²SCAN, with Löwdin's projections of the states", "program": "our DFT code", "known_error": "In our tests on 61 crystals, our DFT code and VASP agreed within 0.05 eV on a centre and 1 point on a share nine times in ten, but another choice of orbitals often changes a share by 10 to 60% of itself, and typically moves a centre by 0.1 eV, or by 0.3 for an early metal's d and 0.7 for a metal's p."}, "notes": ["Our DFT code projects the states on free atoms' orbitals, made orthogonal by Löwdin's method, and our own script averages over energy, so counts and shares are approximate.", "A shell's centre is the mean energy of the middle 80% of its filled states, over all its element's atoms, and its marks are the means around their 10% and 90% points. Its count includes its share of the bonds, so a formally empty shell has one too.", "Energies are from the Fermi level, and states are counted down to −12 eV, or −17 for Ta 5d and Si 3p. A shell may have gaps between its marks, so its centre is a mean and needn't be a level. Weight in a distant band can pull a mark far out, and the centre too.", "Densities of states are of both spins, and are converged to about 5%, except beside narrow peaks and in dips. Those at the Fermi level are averaged over about 0.1 eV, so beside a steep edge they take in its tail.", "The rest of the states lies in shells that aren't named, such as most elements' outer s, or in no orbital, as between the atoms. Most metals' empty p shells aren't projected on, so their neighbours' counts and shares take in part of that weight.", "These states are calculated without spin–orbit coupling, which would split Ta 5d.", "The remaining notes are on the crystal's structure and ground state.", "A real form can lie above another if it is made at high pressure or temperature. DFT can also misrank two forms, as r²SCAN puts rutile above anatase, and hcp Co above bcc.", "A non-collinear magnetic order, of which none was calculated, may be lower.", "r²SCAN can give a metal moments that are too large, or that the real one lacks, and can choose the wrong order."], "caution": "The crystal's structure or ground state is in some doubt; see the notes after the results.", "values": {"filled_shells": {"Ta 5d": {"electrons_per_atom": 4.2, "centre_eV": -2.7, "lower_mark_eV": -6.5, "upper_mark_eV": -0.6}, "Mn 3d": {"electrons_per_atom": 5.8, "centre_eV": -2.31, "lower_mark_eV": -4.4, "upper_mark_eV": -0.5}, "Si 3p": {"electrons_per_atom": 3.1, "centre_eV": -3.98, "lower_mark_eV": -6.2, "upper_mark_eV": -1.7}}, "states_at_the_fermi_level_per_eV_per_atom": 0.5, "mean_states_per_eV_per_atom_in_ranges_from_the_fermi_level": {"−1.5 to 0 eV": 0.73, "−0.3 to 0 eV": 0.67, "0 to 0.3 eV": 0.39, "0 to 1.5 eV": 0.49}, "shares_at_the_fermi_level_percent": {"Mn 3d": 49, "Ta 5d": 37, "Si 3p": 8, "the rest": 6}, "states_at_the_fermi_level_per_eV_per_atom_of_its_element": {"Ta 5d": 0.55, "Mn 3d": 0.74, "Si 3p": 0.12}}, "structure": {"cell": {"a": 6.442, "c": 3.516}, "sites": [["Ta", "3f", 0.4114, 0, 0], ["Mn", "3g", 0.7502, 0, 0.5], ["Si", "1a", 0, 0, 0], ["Si", "2d", "1/3", "2/3", 0.5]], "relaxed_in": "r²SCAN", "starting_structure": "a calculated one from the Materials Project"}, "ground_state": {"method": "r²SCAN", "program": "our DFT code", "energy_above_hull_meV_per_atom": 24, "magnetic_order": "antiferromagnetic"}, "notes_on_the_results": {"notes": ["Within 1.5 eV of the Fermi level the density of states, per eV and atom and averaged over about 0.1 eV, is highest (0.87) at −0.85 eV. Within 1.5 eV of the Fermi level it is lowest (0.34) at +0.40 eV.", "The remaining notes are on the crystal's structure and ground state.", "The crystal lies 24 meV per atom above another structure of this formula, one built by analogy with a form of TaFeSi, in space group Pnma.", "In its magnetic order, a distortion shifts atoms by up to 0.02 Å, which is averaged out in the structure that is given."]}, "run_times": {"this_property": ["Our DFT code, r²SCAN single point with density of states (18 atoms, 240 k-points, 1,140-point k-mesh for the density of states, spin-polarised): 2.3 min on 16 vCPUs (AMD EPYC)."]}}